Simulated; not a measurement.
{"formula": "Sc5RhPd2", "space_group": "Pbam", "property": "plasma frequency and Fermi velocity", "method": {"name": "r²SCAN", "program": "The DFT code and BoltzTraP2 26.3.1", "known_error": "In our tests on 28 metals, its plasma frequencies missed the measured ones by 13% in the median and were mostly too high, most of all in the magnets Fe and FeSn, at 1.7 and 2.6 times the measured."}, "notes": ["BoltzTraP2 interpolated the bands from 810 irreducible k-points. The sums over the Fermi surface are at 300 K, without spin–orbit coupling. The plasma frequency is Drude's, unscreened. All electrons are taken to have one mean free path λ, which isn't calculated. Correlations that make electrons heavier are left out."], "structure": {"cell": {"a": 6.153, "b": 11.009, "c": 4.578}, "sites": [["Sc", "2a", 0, 0, 0], ["Sc", "4g", 0.1523, 0.2845, 0], ["Sc", "4h", 0.1735, 0.6018, 0.5], ["Rh", "2c", 0, 0.5, 0], ["Pd", "4h", 0.1001, 0.8569, 0.5]], "relaxed_in": "r²SCAN", "starting_structure": "a calculated one from the Alexandria database"}, "values": {"plasma_frequency_eV": 2.15, "rms_fermi_velocity_1e5_m_per_s": 2.35, "resistivity_times_mean_free_path_1e-16_ohm_m2": 27.2, "lowest_plasma_frequency_eV": 1.76, "highest_plasma_frequency_eV": 2.68, "resistivity_times_mean_free_path_along_best_axis_1e-16_ohm_m2": 19.7, "resistivity_times_mean_free_path_along_worst_axis_1e-16_ohm_m2": 36.1}, "ground_state": {"method": "r²SCAN", "program": "dft", "energy_above_hull_meV_per_atom": 38, "magnetic_order": "none"}, "notes_on_the_results": {"notes": ["The plasma frequency is 2.68 eV along c, 1.90 along b and 1.76 along a, with a root mean square of 2.15. On their own k-mesh, these sums have 0.62 states per eV and atom at the Fermi level.", "The resistivity times λ is 19.7 × 10⁻¹⁶ Ω m² along c, 31.3 along b and 36.1 along a, with a harmonic mean of 27.2."]}, "run_times": {"this_property": ["r²SCAN single point with band energies, 7 runs (16 atoms, 150 k-points): from 11 s (bands at 130 k-points) to 70 s (bands at 810 k-points) on 16 vCPUs, summing to 3.5 min.", "BoltzTraP2, band interpolation and Boltzmann transport, 4 runs (16 atoms, 9 bands): from 2 s (54 irreducible k-points) to 6 s (810 irreducible k-points) on 4 vCPUs (Intel Xeon), summing to 14 s.", "Together these used 57 vCPU-minutes."]}}